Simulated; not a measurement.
{"formula": "Co3B", "space_group": "Pnma", "property": "magnetic ground state among collinear orders", "method": {"name": "r²SCAN", "program": "dft", "known_error": "On metals of V to Ni other than oxides and halides in our tests, it told rightly whether a magnet has a net moment or is an antiferromagnet in 82 of 96, made strong magnets' net moments 14% too large on average, and gave moments to 13 of 22 that have no magnetic order."}, "notes": ["The moments are spins alone, and a site's is that within a sphere whose radius is about 0.4 of its atom's shortest bond.", "A label such as Co1 counts that element's sites, in the structure's order.", "Moments that are too large can reverse the polarisation's sign, as they do in iron.", "r²SCAN puts the magnetic metals Cr, Fe and Co too low in energy beside many of their compounds, so one that has been made can seem unstable, most of all where that element is among its competing phases.", "In our tests r²SCAN made most magnetic metals' net moments too large, a few by over half. A weak moment can be several times too large, and even a large one may not be real."], "caution": "Some of these results are doubtful; see the notes after them.", "structure": {"cell": {"a": 5.11, "b": 6.571, "c": 4.403}, "sites": [["Co", "4c", 0.0228, 0.25, 0.1344], ["Co", "8d", 0.1838, 0.0594, 0.6507], ["B", "4c", 0.3801, 0.25, 0.9392]], "relaxed_in": "r²SCAN", "starting_structure": "a measured one from the Crystallography Open Database"}, "values": {"magnetic_order": "ferromagnetic", "kind_of_order_is_decided_in_this_method": true, "net_moment_μB_per_formula_unit": 4.25, "magnetisation_T": 1.34, "site_moments_μB": {"Co1": 1.49, "Co2": 1.52, "B": -0.1}, "spin_polarisation_at_fermi_level_percent": -62, "list_of_orders": [{"order": "parallel spins", "energy_meV_per_magnetic_atom": 0}, {"order": "spins opposed in 1/3 of the Co2–Co2 pairs at 2.43 Å, none of the Co1–Co2 pairs at 2.48 Å and all at 2.53 Å", "energy_meV_per_magnetic_atom": 118}, {"order": "spins opposed in 1/3 of the Co2–Co2 pairs at 2.43 Å, all of the Co1–Co2 pairs at 2.48 Å and none at 2.53 Å", "energy_meV_per_magnetic_atom": 147}, {"order": "spins opposed in all of the Co2–Co2 pairs at 2.43 Å, half of the Co1–Co2 pairs at 2.48 Å and none at 2.53 Å", "energy_meV_per_magnetic_atom": 180}]}, "measured": ["The measured magnetic order is ferromagnetic, at 5 K, by SQUID magnetometry, on nanoparticles (Zieschang et al., Inorganic Chemistry, 2019).", "The measured net moment is 3.3 μB per formula unit, at a low temperature, on a bulk sample (quoted by Zieschang et al., Inorganic Chemistry, 2019).", "A real order can be non-collinear, or repeat over a longer distance than any of the few arrangements that are calculated.", "A measured moment includes the orbital part, which a calculation without spin–orbit coupling leaves out.", "Measured: net moment 0.825 μB/atom (at a low temperature, on a bulk sample).", "Measured: saturation moment per atom 0.84 μB (printed per 3d atom).", "Measured: saturation moment per atom 0.84 μB (Fe3C type, bulk magnetic measurements).", "Measured: saturation moment per atom 0.833 μB (Fe3C type)."], "ground_state": {"method": "r²SCAN", "program": "dft", "energy_above_hull_meV_per_atom": 36}, "notes_on_the_results": {"notes": ["By their coarse meshes of k-points, the list's energies can be several meV off.", "The polarisation is averaged over about 0.1 eV, and is negative since it favours the minority spin.", "This is the lowest state found from 11 collinear starts. The list's distances and energies, per Co, are from rougher runs with fewer k-points, on the structure relaxed from parallel spins. With the two compared states relaxed and with the full k-points, the best other state lies 107 meV per Co higher. The list leaves out further states, from +176 up."]}}